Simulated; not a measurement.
{"film": "amorphous ZnSnO₃", "guest": "Nb", "method": "Plane-wave PAW DFT in our DFT code, at Γ, in fixed periodic cells with one added atom of the guest. Many starts were proposed by a learned potential, and r²SCAN found every structure here, with a cutoff of 330 eV, coarse grids and a held total spin. Energies are single points at those structures, with a free spin and the program's search for lower electronic states, in r²SCAN, r²SCAN+rVV10 and PBEsol at 570 eV, and in HSE06 and DD-PBE0 at 510 eV. (The cutoffs are smooth, and the program's warnings quote their upper ends, 10% higher.) Another method may prefer another site, spin or path than r²SCAN's. DD-PBE0 is PBE0 with 1/ε∞ of exact exchange, here 0.24. A full shell with a wide gap was tested for a magnetic state only in r²SCAN. There is no spin–orbit coupling, and no thermal or zero-point term. A cell's highest filled and lowest empty Kohn–Sham levels are given where they lie at the guest, shifted for its images, which can put them outside the gap.", "cells": "The film is modelled by 6 periodic cells, with no surface, which were chosen from 8 for a low energy and a wide gap. First the learned potential PET-MAD-S 1.6 quenched them from the melt at a median rate of about 60 K/ps, with springs to keep hot anions from pairing. r²SCAN, in an earlier build of our DFT code, then aged each by keeping whichever of over 100 local disturbances lowered it, and r²SCAN+rVV10 relaxed it to zero stress. This record uses 2 of them.", "check_against_measurements": "We found no measured energy of solution or charge level to check these against. Ten ions' bonds in silica, two silicate glasses and As₂Se₃ were a mean of 3.7% from those in X-ray absorption, and mostly too long, which missed our mark of 3%. The measured ions have compensating charges nearby, which these lack, and six are in a glass of another composition.", "known_errors": "Cells scatter by a median 0.14 eV, and in 10 trials another seed's first search moved the stablest energy by a mean of 0.15 eV (each about 6% of a typical one), and at worst by 0.65 eV. In cells four times as large, 9 energies at charge +1 moved by a mean of 0.02 eV (about 1%), 16 at +2 by 0.10 eV (2%), and 10 at higher charges by 0.25 eV (5%), and at worst by 0.53 eV. About a tenth of charged sites have a potential that is centred away from the guest, and can be further off. VASP's r²SCAN, at the same structures, differed from 21 energies of solution by a mean of 0.04 eV (1.5%). A search twice as hard found a site over 0.1 eV lower for 16 of 81 charges, and ended that much higher for 3. Real films have rarer and deeper sites, and other defects, than a few small cells do, and their density may differ.", "film_alone": {"atoms_in_a_cell": {"O": 63, "Sn": 21, "Zn": 21}, "density_g_per_cm3": 6.42, "r²SCAN_permittivity_at_Γ_as_a_median_of_three_cells": {"static": 15.03, "optical": 4.12}, "gap_at_Γ_eV": {"r²SCAN": 1.27, "r²SCAN+rVV10": 1.23, "PBEsol": 0.72, "HSE06": 2.41, "DD-PBE0": 3.04}}, "definitions": "An energy of solution is that of moving one atom from its own crystal (bcc Nb, relaxed in each semilocal method on a dense mesh), or from the vacuum, to the lowest site found in a cell. Any electrons go to or from the middle of that method's gap. A real contact sets another Fermi level, and each eV higher adds the charge × 1 eV, so a negative energy needn't mean that the metal dissolves. A charge is the whole cell's, and needn't be the guest's oxidation state. Its images are corrected by Kumagai and Oba's scheme. Charges from 0 to +5 were tried. A learned potential relaxed over 100 starts in a cell, in its voids and its bonds, and at each charge r²SCAN relaxed the lowest few and some others. In cell 2 r²SCAN also started from low sites found there for Ta. The guest replaces no atom, so a slow reaction with the film could end lower. A charge has values only if r²SCAN leaves no loose electron, hole or spin in the film in at least half of the cells, though the film's own bonds may take up or give a pair of electrons. A level under 0 or over the gap lies in a band. Two of the film's atoms count as bonded up to 0.33 Å over their covalent radii's sum, unless both are Si, Ge, B or P and they share two or more N, O or C neighbours. A bond is listed as broken or made only if their distance also changes by over 0.5 Å, and a metal's contacts with metals, Si or Ge aren't listed.", "stablest_charge_at_mid-gap": {"r²SCAN": "+5", "r²SCAN+rVV10": "+5", "PBEsol": "+5", "HSE06": "+5", "DD-PBE0": "+5"}, "its_mean_energy_of_solution_eV": {"from_its_crystal": {"r²SCAN": -7.75, "r²SCAN+rVV10": -7.99, "PBEsol": -8.03}, "from_the_free_atom": {"r²SCAN": -14.17, "r²SCAN+rVV10": -14.76, "PBEsol": -15.73, "HSE06": -15.29, "DD-PBE0": -15.38}}, "references'_moments_μB": {"the_free_atom": 5.0}, "methods_agree_on": {"the_sign_from_its_crystal": true, "the_sign_from_the_free_atom": true}, "by_charge": {"+5": {"mean_from_its_crystal_eV": {"r²SCAN": -7.75, "r²SCAN+rVV10": -7.99, "PBEsol": -8.03}, "mean_from_the_free_atom_eV": {"r²SCAN": -14.17, "r²SCAN+rVV10": -14.76, "PBEsol": -15.73, "HSE06": -15.29, "DD-PBE0": -15.38}, "r²SCAN_lowest_sites": {"cell 1": {"from_its_crystal_eV": -6.87, "charge_correction_in_that_eV": 2.64, "film's_bonds_changed": {"broken": {"Zn–O": 6}, "made": {"Zn–O": 6}}, "neighbours_Å": "O 1.85, O 1.86, O 1.93, O 1.95, O 2.13, O 2.76", "guest's_Bader_charge_e": 2.85, "cell's_moment_μB": 0, "atoms_within_3.6_Å_of_the_guest_xyz": "O -1.72 0.09 -0.68; O 0.70 -1.45 -0.94; O 0.91 1.49 -0.81; O 1.22 -0.39 1.48; O -1.14 -0.99 1.50; O -0.88 1.90 1.80; Zn -2.45 -1.79 0.28; Sn 0.33 -1.95 2.50; O 0.35 -0.36 -3.31; O -1.72 -2.57 -1.41; Zn 0.45 2.34 -2.51; Sn -0.30 -2.14 -2.75; O 2.19 2.28 1.57; Sn 2.84 2.13 -0.36"}, "cell 2": {"from_its_crystal_eV": -8.62, "charge_correction_in_that_eV": 1.87, "film's_bonds_changed": {"broken": {"Sn–O": 7, "Zn–O": 13}, "made": {"Sn–O": 6, "Zn–O": 14}}, "neighbours_Å": "O 1.87, O 1.89, O 1.92, O 1.94, O 2.31, O 2.40", "guest's_Bader_charge_e": 2.84, "cell's_moment_μB": 0, "atoms_within_3.6_Å_of_the_guest_xyz": "O -0.58 1.75 -0.30; O 0.96 -0.88 1.37; O 0.95 -0.26 -1.65; O -1.37 -1.28 -0.47; O 1.88 1.31 0.24; O -1.30 0.73 1.88; Zn 2.63 0.09 1.76; Zn -2.30 2.17 0.83; Zn -2.84 -0.37 -1.57; Zn -0.25 2.75 -1.88; Sn 0.84 -1.89 -2.76; Zn 1.55 2.79 1.39; Zn 0.54 -2.57 2.29; O -1.43 -2.18 2.35; O -3.21 1.30 -0.66; O 3.47 -0.75 -0.12; O 1.59 -2.98 -1.13; Sn 2.98 1.42 -1.34"}}}}, "charges_with_no_value": {"0": "In r²SCAN an electron lies in the film, away from the guest, in most or all of the cells.", "+1": "In r²SCAN an electron lies in the film, away from the guest, in most or all of the cells.", "+2": "In r²SCAN an electron lies in the film, away from the guest, in most or all of the cells.", "+3": "In r²SCAN an electron lies in the film, away from the guest, in most or all of the cells.", "+4": "In r²SCAN an electron lies in the film, away from the guest, in most or all of the cells."}, "notes_on_the_results": {"doubts": ["The search found the cell lower at mid-gap at charge +4, which has no value."]}, "run_times": ["the guest's starting places, by geometry alone, 2 runs: 6 to 7 s each on 4 vCPUs (AMD EPYC 9755).", "relaxations with a learned potential, and not DFT, 24 runs (106 atoms): 3 to 18 s each on one shared H100.", "relaxations at each charge, in r²SCAN at the searches' cutoff, in our DFT code, 2 runs (106 atoms): 97 to 98 s each on one H100.", "single points in r²SCAN, then r²SCAN+rVV10, then PBEsol, with the search for lower states, in our DFT code, 4 runs (105 to 106 atoms): 123 to 209 s each on 8 vCPUs (AMD EPYC, AMD EPYC 9755).", "single points in HSE06, then DD-PBE0, with the search for lower states, in our DFT code, 2 runs (105 atoms): 32 to 37 s each on one H200.", "relaxations of the film with the guest taken out, in r²SCAN at the searches' cutoff, in our DFT code, 2 runs (105 atoms): 155 to 224 s each on 4 vCPUs (AMD EPYC 9755).", "single points in r²SCAN, with the search for lower states, in our DFT code, 2 runs (105 atoms): 47 to 56 s each on 8 vCPUs (AMD EPYC 9755).", "single points in HSE06, then DD-PBE0, with the search for lower states, in our DFT code, 2 runs (106 atoms): 31 to 39 s each on one H100.", "relaxations at each charge, in r²SCAN at the searches' cutoff, in our DFT code, 2 runs (106 atoms): 1 to 26 s each on 4 vCPUs (AMD EPYC 9755).", "the free atom in r²SCAN, in our DFT code (1 atoms): 62 s on 8 vCPUs (AMD EPYC).", "the free atom in r²SCAN+rVV10, in our DFT code (1 atoms): 88 s on 8 vCPUs (AMD EPYC).", "the free atom in PBEsol, in our DFT code (1 atoms): 135 s on 8 vCPUs (AMD EPYC).", "the free atom in HSE06, in our DFT code (1 atoms): 79 s on 8 vCPUs (AMD EPYC).", "the free atom in DD-PBE0, in our DFT code (1 atoms): 139 s on 8 vCPUs (AMD EPYC 9755).", "the guest's own crystal, relaxed in r²SCAN, in our DFT code (1 atoms): 11 s on 8 vCPUs (AMD EPYC).", "the guest's own crystal, relaxed in r²SCAN+rVV10, in our DFT code (1 atoms): 13 s on 8 vCPUs (AMD EPYC).", "the guest's own crystal, relaxed in PBEsol, in our DFT code (1 atoms): 10 s on 8 vCPUs (AMD EPYC)."]}